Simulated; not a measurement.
{"formula": "CdTe", "space_group": "P6_422", "property": "point defect", "of": {"defect": "Te on Cd's site"}, "method": {"name": "HSE06 supercell at one k-point, with the atoms held where r²SCAN+rVV10 left them after a search in PBEsol, and corrected for its size", "program": "VASP 6.6.1, with our DFT code for the band gap and the permittivities, and pydefect 0.10.1 for the correction"}, "notes": ["Charges from +4 to −2 were calculated, in a supercell of 54 atoms whose images lie 13.0 Å apart. There, at one mean-value k-point, away from Γ, VASP relaxed 27 defect structures with PBEsol, and then, with r²SCAN+rVV10, the best at each charge that the defect held. A relaxation stops, often at its first step in the second functional, once it is predicted to gain under 4 meV more in the first or 8 meV in the second, and that gain is counted. One that runs out of steps may have up to 50 meV left. The size correction (after Kumagai and Oba) uses a static permittivity of 17.2 to 17.9 by axis.", "Only the nearest neighbours are listed, so longer bonds may be left out.", "The remaining notes are on the crystal's structure and ground state.", "A real form can lie above another if it is made at high pressure or temperature. DFT can also misrank two forms, as r²SCAN puts rutile above anatase, and hcp Co above bcc.", "Without spin–orbit coupling, a narrow gap in r²SCAN+rVV10 of a compound of Sb, Te, Hg or Tl can be too wide as well as too narrow."], "caution": "Some of these results are doubtful; see the notes after them.", "values": {"host_band_gap_eV": 0.92, "stable_charges": [2, 1, 0], "transition_levels": [{"charges": "+2/+1", "above_valence_band_eV": 0.15, "below_conduction_band_eV": 0.77}, {"charges": "+1/0", "above_valence_band_eV": 0.39, "below_conduction_band_eV": 0.53}]}, "structure": {"cell": {"a": 4.526, "c": 10.426}, "sites": [["Cd", "3c", 0.5, 0, 0], ["Te", "3d", 0.5, 0, 0.5]], "relaxed_in": "r²SCAN+rVV10", "starting_structure": "a calculated one from the Materials Project"}, "ground_state": {"method": "r²SCAN+rVV10", "program": "our DFT code", "energy_above_hull_meV_per_atom": 72, "magnetic_order": "none"}, "notes_on_the_results": {"notes": ["VASP then ran HSE06 on six of the defect's structures and on the perfect cell, with the atoms held. Those are the states that were stable in r²SCAN or might become so, and the hybrid hasn't tested any other charge. The valence-band top is the perfect cell's highest level, moved by r²SCAN's step from its k-point to the true top, and the gap of 0.9 eV is HSE06's by our DFT code. These values leave out spin–orbit coupling, which narrows the ground state's gap by 0.09 eV.", "As the Fermi level rises through the gap, the defect's charge goes from +2 to +1, then 0. (+2/+1) lies 0.15 eV above the valence-band top and 0.77 eV below the conduction-band bottom. (+1/0) lies 0.39 eV above the valence-band top and 0.53 eV below the conduction-band bottom. No negative state was found to be stable in the gap (though the crossing (0/−1) lies only 0.10 eV inside the conduction band).", "Counting from the valence-band top, the study from r²SCAN+rVV10's energies, in the same gap, has (+2/+1) at 0.10 eV; (+1/0) unsettled at 0.49 eV; (0/−1) at 0.91 eV. That study's energy at a charge of +1 isn't plain r²SCAN's, whose self-interaction tends to spread a carrier. The trapped electron's energy is taken from its orbital, as calculated in the same structure without that carrier. Not all of that study's levels are settled.", "At a charge of +2, it has 5 Te at 2.92 to 3.55 Å, where Cd had 4 Te at 2.85 Å, and lies 0.6 Å off the site. At a charge of +1, with one unpaired electron and 76% of the atoms' spin on two Te, it has 4 Te at 2.85 to 3.24 Å, where Cd had 4 Te at 2.85 Å, and lies 0.5 Å off the site. At a charge of 0, it has 3 Te at 2.79 to 3.12 Å, where Cd had 4 Te at 2.85 Å (of which 1 Te is now 3.49 Å away), and lies 0.6 Å off the site.", "With self-interaction taken out, the study in r²SCAN traps an electron 0.82 eV from the conduction-band bottom, at a charge of +1. Methods can differ by half an eV or more on such a carrier, even on one structure.", "That near the valence-band top, and at so high a charge, (+2/+1) may not lie in the gap at all, given the error of the correction for the cell's size. Not every starting structure settled in the search for a distortion that traps an electron at a charge of +2, so a lower state at a charge of +1 may have been missed.", "The remaining notes are on the crystal's structure and ground state.", "The crystal's relaxation began in space group P3_121 with 6 atoms in the primitive cell, and ended within 0.03 Å of the higher symmetry of space group P6_422.", "The crystal lies 72 meV per atom above another structure of this formula, a measured one (COD 9008840) in space group F-43m."], "on_the_method": {"known_error": "This sort of defect wasn't checked systematically, but donors' levels deeper than 0.1 eV were 0.3 eV from measured ones on average, and anion vacancies' 0.5 eV."}}, "run_times": {"this_property": ["Our DFT code, r²SCAN single point, 2 runs (6 atoms): 9 s (75 k-points) and 12 s (243 k-points) on 4 vCPUs (AMD EPYC).", "Our DFT code, r²SCAN single point with band energies, 2 runs (6 atoms, 144 k-points): 11 s (bands at 6 k-points) and 19 s (bands at 70 k-points) on 4 vCPUs (AMD EPYC).", "Our DFT code, HSE06 single point with band energies (6 atoms, 72 k-points, bands at 1 k-point): 45 s on 16 vCPUs (AMD EPYC).", "Our DFT code, r²SCAN single point with band energies (6 atoms, 144 k-points, bands at 4 k-points): 11 s on 4 vCPUs (AMD EPYC).", "Our DFT code, r²SCAN DFPT Γ-point phonons, permittivity and Born charges with their ground state (6 atoms, 144 k-points, further k-points of its own for the field's response): 56 s on 16 vCPUs (AMD EPYC).", "pydefect, finite-size charge corrections, 33 runs: 2 to 4 s each on 4 vCPUs (AMD EPYC), summing to 81 s.", "Its runs, timed or not, include those on the perfect crystal, and the semilocal search for the defect's structures."]}}